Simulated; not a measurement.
{"material": "amorphous Ge₂₁Sb₁₃Te₆₆", "nominal_atomic_percent": {"Ge": 21.0, "Sb": 13.0, "Te": 66.0}, "how_its_cells_were_made": "A learned potential (a NEP) cooled 6 melts of about 100 atoms (starting temperature 1200 K) at 0.7 to 2.1 K/ps, under 0.3 GPa, and another, PET-MAD, annealed them. VASP, in r²SCAN+rVV10 without spin, then relaxed each glass's atoms and volume at 0 K. The melts were cooled under a load, which was chosen to bring six trial glasses near their measured densities. So fast a quench leaves more disorder than a real glass has, and the composition may really crystallise or unmix.", "cell": "Number 3 of 6. One cell's values scatter about the glass's.", "atoms_in_the_cell": {"Ge": 21, "Sb": 12, "Te": 65}, "structure": {"method": "A learned potential's quench, last relaxed in r²SCAN+rVV10 by our DFT code.", "cubic_cell_side_angstrom": 14.947, "positions_angstrom": {"Ge": [[0.72, 11.74, 2.38], [2.42, 2.11, 5.01], [4.52, 7.14, 9.05], [8.6, 7.1, 2.37], [9.66, 7.58, 4.61], [4.65, 7.21, 2.36], [10.82, 9.21, 14.52], [9.8, 7.88, 10.9], [1.7, 0.6, 12.49], [13.28, 9.51, 11.16], [12.29, 10.46, 2.96], [14.77, 4.49, 6.18], [8.77, 0.71, 7.9], [0.0, 3.17, 14.59], [8.96, 3.83, 10.28], [5.53, 13.56, 7.21], [9.19, 0.31, 11.78], [4.9, 12.0, 3.73], [2.74, 6.48, 12.39], [2.85, 3.76, 9.57], [5.16, 9.95, 6.77]], "Sb": [[7.27, 7.01, 13.88], [2.25, 3.45, 1.19], [3.28, 10.24, 10.79], [3.39, 12.85, 0.24], [11.92, 11.69, 8.45], [5.47, 14.12, 11.72], [13.65, 5.99, 3.28], [12.45, 7.42, 7.1], [10.37, 13.64, 0.24], [12.29, 2.72, 9.01], [14.01, 14.48, 5.47], [9.37, 3.02, 14.62]], "Te": [[14.89, 4.09, 12.06], [12.21, 7.17, 11.69], [13.82, 12.07, 0.54], [10.31, 0.26, 5.71], [5.05, 1.13, 7.64], [2.09, 12.49, 9.56], [14.59, 1.8, 10.52], [11.1, 0.97, 13.51], [9.47, 10.47, 1.58], [0.01, 7.21, 5.61], [2.14, 9.91, 1.1], [11.11, 9.65, 5.29], [11.87, 11.71, 11.26], [7.88, 7.22, 6.52], [14.92, 0.61, 14.57], [0.81, 13.06, 11.98], [7.33, 2.14, 11.45], [10.11, 6.65, 0.29], [4.88, 11.52, 12.72], [7.81, 6.12, 10.83], [8.93, 0.1, 2.25], [5.57, 4.61, 14.73], [2.32, 13.71, 2.84], [2.2, 5.98, 2.42], [13.2, 8.25, 1.69], [9.75, 8.9, 8.52], [6.95, 8.9, 1.36], [3.74, 7.76, 6.55], [0.51, 2.47, 3.26], [4.08, 0.48, 13.96], [6.84, 1.62, 4.84], [7.03, 10.55, 5.04], [14.02, 9.65, 8.59], [11.27, 3.87, 11.42], [2.0, 6.97, 9.9], [11.02, 2.69, 1.94], [5.88, 9.74, 9.36], [7.55, 4.78, 2.82], [3.5, 11.96, 6.62], [12.55, 14.02, 2.06], [10.66, 14.79, 9.7], [5.96, 12.39, 1.26], [5.36, 4.63, 9.03], [4.5, 1.86, 3.38], [2.48, 4.18, 6.68], [13.74, 13.9, 8.23], [12.77, 4.41, 0.5], [7.23, 1.44, 0.56], [1.55, 0.22, 6.59], [4.75, 8.06, 12.74], [8.72, 9.49, 12.67], [3.51, 4.03, 12.85], [11.24, 5.49, 4.9], [0.69, 7.12, 13.89], [13.84, 5.16, 8.63], [12.49, 2.02, 5.59], [14.56, 11.01, 4.56], [7.03, 13.68, 5.04], [5.75, 6.02, 4.66], [7.99, 13.32, 12.97], [0.43, 9.71, 12.82], [3.32, 1.04, 9.85], [3.39, 9.37, 3.51], [9.23, 3.41, 7.75], [6.97, 12.53, 9.12]]}}, "density": {"method": "The volume that VASP's r²SCAN+rVV10 gave after the learned potential's quench.", "known_error": "It was about 4% under the measured density in 32 chalcogenide glasses and films.", "g_per_cm3": 5.61}, "thermal_conductivity": {"method": "Calculated by the harmonic theory of Allen and Feldman, in r²SCAN+rVV10 without spin, by our plane-wave PAW DFT code. That relaxed the cell's atoms again at its volume, to 0.003 eV/Å, and found its force constants by perturbation theory, at 300 eV and Γ. They were interpolated to 4×4×4 wavevectors, with the long-ranged forces of the Born charges. A mode's diffusivity sums its couplings to the others by the heat flux, and we gave that sum's delta function a Gaussian's standard deviation of 0.28 meV, which is four spacings of the lower half of the modes. The modes have Bose–Einstein statistics, and the structure is frozen at every temperature. Anharmonicity, the long free paths of sound waves, any electrons' heat and a film's interfaces are left out.", "known_error": "It usually reads low, and it failed its check on changes. For about 35 chalcogenide glasses and films at room temperature, it gave a median of about 0.75 of the measured value, and 0.6 to 1.15 for eight in ten. Most bulk selenides read about 0.7, as did Ge₂Sb₂Te₅, the best-measured film, while one laboratory's films and two Te-rich glasses mostly read high. It followed the changes among bulk Ge–Ga–Se glasses, but among like tellurides it did worse than assuming none. Other temperatures are unchecked, and many such glasses soften or crystallise below 600 K.", "at_300_k_w_per_m_k": 0.143, "along_x_y_and_z_at_300_k_w_per_m_k": [0.14, 0.139, 0.149], "by_temperature_w_per_m_k": {"100 K": 0.135, "150 K": 0.14, "200 K": 0.141, "250 K": 0.142, "300 K": 0.143, "400 K": 0.143, "500 K": 0.143, "600 K": 0.144}}, "dielectric_response": {"method": "Perturbation theory in r²SCAN+rVV10 by our DFT code, on one shifted k-point, with the ions' part from the harmonic modes at Γ. One soft mode can dominate that part in a cell.", "known_error": "These weren't checked against measurements, and defect levels in a quenched cell's gap can inflate them. In 99 chalcogenide cells the electronic constant was a median 6% above that of a method in VASP, and the static one 9%. In this cell, the program warned that the k-points may be too few for this response.", "electronic_dielectric_constant": 18.5, "static_dielectric_constant": 46.8, "mean_born_charges_e": {"Ge": 2.13, "Sb": 3.48, "Te": -1.33}}, "notes_on_the_results": {"remarks": ["1 of the 6 melts showed Bragg peaks at first, and ended amorphous only when cooled again, faster."]}, "run_times": ["r²SCAN+rVV10 relaxation, perturbation theory with a field and Allen–Feldman sums in our DFT code (98 atoms): 2,989 s on 16 vCPUs (AMD EPYC)."]}